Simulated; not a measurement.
{"formula": "CuNiSbS3", "space_group": "P2_12_12_1", "property": "point defect", "of": {"defect": "Mg on Cu's site"}, "method": {"name": "HSE06 supercell at one k-point, with the atoms held where r²SCAN left them after a search in PBEsol, and corrected for its size", "program": "VASP 6.6.1, with our DFT code for the band gap and the permittivities, and pydefect 0.10.1 for the correction", "known_error": "Twenty donors' levels were 0.13 eV from measured ones on average, but the eight deeper than 0.1 eV were 0.3 off and the worst 1.2."}, "notes": ["Only the nearest neighbours are listed, so longer bonds may be left out.", "The remaining notes are on the crystal's structure and ground state.", "r²SCAN puts Cu's and Ag's filled d levels too high, so such a compound's gap is typically 0.6 to 1.1 eV too narrow, and can close."], "caution": "Some of these results are doubtful; see the notes after them.", "structure": {"cell": {"a": 4.907, "b": 7.44, "c": 12.326}, "sites": [["Cu", "4a", 0.0201, 0.1209, 0.4366], ["Ni", "4a", 0.0081, 0.6291, 0.7488], ["Sb", "4a", 0.0458, 0.1275, 0.1331], ["S", "4a", 0.2146, 0.1253, 0.9094], ["S", "4a", 0.223, 0.6296, 0.9075], ["S", "4a", 0.2191, 0.3768, 0.7045]], "relaxed_in": "r²SCAN", "starting_structure": "a calculated one from the Materials Project"}, "values": {"host_band_gap_eV": 1.42, "stable_charges": [1, 0], "transition_levels": [{"charges": "+1/0", "above_valence_band_eV": 1.06, "below_conduction_band_eV": 0.37}]}, "ground_state": {"method": "r²SCAN", "program": "our DFT code", "energy_above_hull_meV_per_atom": 0, "magnetic_order": "none"}, "notes_on_the_results": {"notes": ["Charges from +1 to −1 were calculated, in a supercell of 96 atoms whose images lie 12.3 Å apart. There, at one mean-value k-point, away from Γ, VASP relaxed ten defect structures with PBEsol, and then, with r²SCAN, the best at each charge that the defect held. A relaxation stops, often at its first step in the second functional, once it is predicted to gain under 4 meV more in the first or 8 meV in the second, and that gain is counted. One that runs out of steps may have up to 50 meV left. The size correction (after Kumagai and Oba) uses a static permittivity of 22 to 29 by axis, from our DFT code's perturbation theory with r²SCAN. That functional gives this crystal a direct gap of only 0.50 eV, so the permittivity is a rough one, from a coarse k-mesh that avoids the points of high symmetry.", "VASP then ran HSE06 on two of the defect's structures and on the perfect cell, with the atoms held. Those are the states that were stable in r²SCAN or might become so, and the hybrid hasn't tested any other charge. The valence-band top is the perfect cell's highest level, moved by r²SCAN's step from its k-point to the true top, and the gap of 1.4 eV is HSE06's by our DFT code. These values leave out spin–orbit coupling, which narrows the ground state's gap by 0.02 eV.", "As the Fermi level rises through the gap, the defect's charge goes from +1 to 0. (+1/0) lies 1.06 eV above the valence-band top and 0.37 eV below the conduction-band bottom. No negative state was found to be stable in the gap.", "Counting from the valence-band top, the study from r²SCAN's energies, in the same gap, has (+1/0) shallow, about 0.013 eV from the conduction-band bottom by a hydrogen-like model.", "At a charge of +1, it has 4 S at 2.39 Å, where Cu had 4 S at 2.27 Å. At a charge of 0, with one unpaired electron and 68% of the atoms' spin on one Ni, it has 4 S at 2.43 Å, where Cu had 4 S at 2.27 Å.", "At a charge of 0, HSE06 leaves a force of 1.1 eV/Å, net of any in the perfect cell, on an atom, so that state might gain up to some tenths of an eV by relaxing.", "At a charge of −1 the extra electrons spread widely from each of the search's usual starting structures that settled in PBEsol, whose conduction band lies too low. So four distorted starting structures were relaxed again at a k-point where that band lies 0.23 eV higher. None gave a settled structure with those electrons localised in the gap. A DX centre isn't ruled out."]}, "run_times": {"this_property": ["Our DFT code, r²SCAN single point (24 atoms, 24 k-points): 29 s on 4 vCPUs (AMD EPYC).", "Our DFT code, HSE06 single point with band energies (24 atoms, 54 k-points, bands at 5 k-points): 7.3 min on 32 vCPUs (AMD EPYC).", "Our DFT code, r²SCAN single point with band energies (24 atoms, 48 k-points, bands at 4 k-points): 46 s on 4 vCPUs (AMD EPYC).", "Our DFT code, r²SCAN DFPT permittivity and Born charges with their ground state (24 atoms, 30 k-points): 20 min on 16 vCPUs (AMD EPYC).", "Our DFT code, r²SCAN DFPT Γ-point phonons with their ground state (24 atoms, 30 k-points): 3.2 h on 16 vCPUs (AMD EPYC).", "pydefect, finite-size charge corrections, 10 runs: 3 s each on 4 vCPUs (AMD EPYC), summing to 30 s.", "Its runs, timed or not, include those on the perfect crystal, and the semilocal search for the defect's structures."]}}